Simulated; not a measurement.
{"formula": "CaLa2Rh4Ga3", "space_group": "P-4m2", "property": "electric field gradients and quadrupole couplings", "method": {"name": "r²SCAN", "program": "dft", "known_error": "In our tests on 74 crystals, 83 quadrupole couplings of various elements lay typically 10% from the measured ones, and within 25% four times in five, though small ones can be far off."}, "notes": ["The gradients are for atoms at rest. Vzz is the tensor's principal value of largest size. A coupling is the size of eQVzz/h, for the isotope's tabulated quadrupole moment Q (Stone, IAEA, INDC(NDS)-0833, 2021). A site's number counts its element's sites in the structure's order."], "caution": "Some of these results are doubtful; see the notes after them.", "values": {"sites": {"Ca": {"Vzz_1e21_V_per_m2": 2.94, "asymmetry": 0.0, "isotope": "43Ca", "quadrupole_coupling_size_MHz": 2.9, "highest_NQR_line_MHz": 0.622}, "La": {"Vzz_1e21_V_per_m2": -5.68, "asymmetry": 0.11, "isotope": "139La", "quadrupole_coupling_size_MHz": 28.3, "highest_NQR_line_MHz": 6.06}, "Rh1": {"Vzz_1e21_V_per_m2": 8.21, "asymmetry": 0.0}, "Rh2": {"Vzz_1e21_V_per_m2": 9.14, "asymmetry": 0.0}, "Rh3": {"Vzz_1e21_V_per_m2": 10.5, "asymmetry": 0.62}, "Ga1": {"Vzz_1e21_V_per_m2": 0.44, "asymmetry": 0.0, "Vzz_axis": "along c", "isotope": "69Ga", "quadrupole_coupling_size_MHz": 1.84, "highest_NQR_line_MHz": 0.918}, "Ga2": {"Vzz_1e21_V_per_m2": -3.28, "asymmetry": 0.2, "Vzz_axis": "along c (towards a neighbouring Rh)", "isotope": "69Ga", "quadrupole_coupling_size_MHz": 13.6, "highest_NQR_line_MHz": 6.83}}}, "structure": {"cell": {"a": 4.309, "c": 10.765}, "sites": [["Ca", "1a", 0, 0, 0], ["La", "2g", 0, 0.5, 0.2732], ["Rh", "1c", 0.5, 0.5, 0.5], ["Rh", "1d", 0, 0, 0.5], ["Rh", "2g", 0, 0.5, 0.8459], ["Ga", "1b", 0.5, 0.5, 0], ["Ga", "2g", 0, 0.5, 0.6134]], "relaxed_in": "r²SCAN", "starting_structure": "a calculated one from the Alexandria database"}, "ground_state": {"method": "r²SCAN", "program": "dft", "energy_above_hull_meV_per_atom": 60, "magnetic_order": "none"}, "notes_on_the_results": {"notes": ["At Ga1, a coarser mesh of k-points changes the gradient by 16%.", "By Löwdin's projections, Ga1's p orbital along the axis of Vzz holds 0.74 electrons, and the two across it 0.76 each on average; Ga2's p orbital along the axis of Vzz holds 0.82 electrons, and the two across it 0.73 each on average. These counts move charge from anions to cations, so they compare only between sites with like neighbours, and to about 0.03 electron. In our tests an imbalance of under 0.2 electron followed the gradient poorly.", "At Ca, La, Rh1, Rh2 and Rh3, a coarser mesh of k-points may change the gradient by up to a quarter, or by 0.04 × 10²¹ V/m² where it is small."]}, "run_times": {"this_property": ["r²SCAN single point with electric field gradients, 2 runs (10 atoms): 20 s (968 k-points) and 27 s (1,960 k-points) on 16 vCPUs (AMD EPYC).", "r²SCAN single point (10 atoms, 432 k-points): 52 s on 4 vCPUs (AMD EPYC).", "Together these used 16 vCPU-minutes."]}}